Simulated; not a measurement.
{"series": "GaN with n Zn on cation sites and n Ti on cation sites, in a cell of 48 formula units, as a film at -2% strain", "what_changes": "the number n", "about": "These values are gathered from the members' own records, and the series may have further members that aren't given here. A pair of members is compared in the methods that have both. The methods disagree on it if two put it in opposite orders, each by more than any stated margin, and it's otherwise too close to tell if one is within that margin. Signs are counted likewise. A percentage is null where the mean size is within the margin. Agreement between methods doesn't show that they're right.", "quantities": [{"quantity": "the wurtzite phase's gap, in eV", "methods_and_checks": ["DFT, from structures that the learned potential PET-MAD proposed. Each semilocal functional has its own relaxations, and any other method is a single point on those of r²SCAN+rVV10. A film is a bulk cell, strained from its own composition's stress-free wurtzite phase. The gap counts a defect's level. The nearest checks against measurements follow. The HSE06 gap, against AlScN, AlBN, AlYN and ZnMgO films: 12% off on 13 values (mark 10%); the changes are 39% off; 7 of 8 go the right way. This missed our marks."], "members": [{"member": "n = 0 (Ga48N48)", "r²SCAN+rVV10": 2.44, "r²SCAN": 2.43, "PBEsol": 1.95, "LDA": 2.18, "HSE06": 3.35, "G₀W₀@r²SCAN": 3.72}, {"member": "n = 4 (Ga40Zn4Ti4N48)", "r²SCAN+rVV10": 1.75, "r²SCAN": 1.77, "PBEsol": 1.47, "LDA": 1.41, "HSE06": 2.65}, {"member": "n = 8 (Ga32Zn8Ti8N48)", "r²SCAN+rVV10": 1.44, "r²SCAN": 1.46, "PBEsol": 1.2, "LDA": 1.14, "HSE06": 2.33}], "agreement": {"margin": 0.03, "all methods": {"on_each_member's_sign": {"agree": 3, "disagree": 0}, "on_each_pair's_order": {"agree": 3, "disagree": 0}}, "r²SCAN against r²SCAN+rVV10": {"on_each_member's_sign": {"agree": 3, "disagree": 0}, "on_each_pair's_order": {"agree": 3, "disagree": 0}, "mean_difference": 0.01, "mean_absolute_difference_as_percent_of_the_mean_size": 0.9, "mean_absolute_difference_in_changes_between_members_as_percent_of_their_mean_size": 3.0}, "PBEsol against r²SCAN+rVV10": {"on_each_member's_sign": {"agree": 3, "disagree": 0}, "on_each_pair's_order": {"agree": 3, "disagree": 0}, "mean_difference": -0.337, "mean_absolute_difference_as_percent_of_the_mean_size": 17.9, "mean_absolute_difference_in_changes_between_members_as_percent_of_their_mean_size": 25.0}, "LDA against r²SCAN+rVV10": {"on_each_member's_sign": {"agree": 3, "disagree": 0}, "on_each_pair's_order": {"agree": 3, "disagree": 0}, "mean_difference": -0.3, "mean_absolute_difference_as_percent_of_the_mean_size": 16.0, "mean_absolute_difference_in_changes_between_members_as_percent_of_their_mean_size": 8.0}, "HSE06 against r²SCAN+rVV10": {"on_each_member's_sign": {"agree": 3, "disagree": 0}, "on_each_pair's_order": {"agree": 3, "disagree": 0}, "mean_difference": 0.9, "mean_absolute_difference_as_percent_of_the_mean_size": 48.0, "mean_absolute_difference_in_changes_between_members_as_percent_of_their_mean_size": 2.0}}}, {"quantity": "the barrier to uniform reversal by the layered hexagonal structure, in meV per formula unit", "methods_and_checks": ["DFT, from structures that the learned potential PET-MAD proposed. Each semilocal functional has its own relaxations, and any other method is a single point on those of r²SCAN+rVV10. A film is a bulk cell, strained from its own composition's stress-free wurtzite phase. A barrier is its top over the starting state, so it leaves out the larger climb from any lower structure on the way. Barriers have no measured values. The nearest checks against measurements follow, for r²SCAN+rVV10. The steepest slope of a uniform reversal's energy against its polarisation, in stress-free cells, against alloy films' coercive fields: 4.0 times as large on 9 values (mark 50%). This missed our marks. In clamped AlScN it's 6 times. Films switch by nuclei and moving walls. That slope's relative changes, against those of coercive fields: the changes are 39% off; 12 of 14 go the right way. This met our marks."], "members": [{"member": "n = 0 (Ga48N48)", "r²SCAN+rVV10": 705.4, "r²SCAN": 683.9, "PBEsol": 672.4, "LDA": 710.8, "HSE06": 693.9, "RPA@r²SCAN": 721.7}, {"member": "n = 4 (Ga40Zn4Ti4N48)", "r²SCAN+rVV10": 579.0, "r²SCAN": 566.7, "PBEsol": 547.9, "LDA": 577.3, "HSE06": 578.3}, {"member": "n = 8 (Ga32Zn8Ti8N48)", "r²SCAN+rVV10": 519.3, "r²SCAN": 507.6, "PBEsol": 489.3, "LDA": 515.3, "HSE06": 519.4}], "agreement": {"margin": 2.0, "all methods": {"on_each_member's_sign": {"agree": 3, "disagree": 0}, "on_each_pair's_order": {"agree": 3, "disagree": 0}}, "r²SCAN against r²SCAN+rVV10": {"on_each_member's_sign": {"agree": 3, "disagree": 0}, "on_each_pair's_order": {"agree": 3, "disagree": 0}, "mean_difference": -15.2, "mean_absolute_difference_as_percent_of_the_mean_size": 2.5, "mean_absolute_difference_in_changes_between_members_as_percent_of_their_mean_size": 5.3}, "PBEsol against r²SCAN+rVV10": {"on_each_member's_sign": {"agree": 3, "disagree": 0}, "on_each_pair's_order": {"agree": 3, "disagree": 0}, "mean_difference": -31.4, "mean_absolute_difference_as_percent_of_the_mean_size": 5.2, "mean_absolute_difference_in_changes_between_members_as_percent_of_their_mean_size": 1.6}, "LDA against r²SCAN+rVV10": {"on_each_member's_sign": {"agree": 3, "disagree": 0}, "on_each_pair's_order": {"agree": 3, "disagree": 0}, "mean_difference": -0.1, "mean_absolute_difference_as_percent_of_the_mean_size": 0.6, "mean_absolute_difference_in_changes_between_members_as_percent_of_their_mean_size": 5.1}, "HSE06 against r²SCAN+rVV10": {"on_each_member's_sign": {"agree": 3, "disagree": 0}, "on_each_pair's_order": {"agree": 3, "disagree": 0}, "mean_difference": -4.03, "mean_absolute_difference_as_percent_of_the_mean_size": 0.7, "mean_absolute_difference_in_changes_between_members_as_percent_of_their_mean_size": 6.2}}}, {"quantity": "the barrier on the lowest free path found, in meV per formula unit", "methods_and_checks": ["DFT, from structures that the learned potential PET-MAD proposed. Each semilocal functional has its own relaxations, and any other method is a single point on those of r²SCAN+rVV10. A film is a bulk cell, strained from its own composition's stress-free wurtzite phase. A barrier is its top over the starting state, so it leaves out the larger climb from any lower structure on the way. On a free path the rows of atoms needn't reverse in step, so its barrier depends on the cell's size. The main method is r²SCAN+rVV10. The other methods have only the saddle that is highest in the main one. Barriers have no measured values. The nearest checks against measurements follow, for r²SCAN+rVV10. The steepest slope of a uniform reversal's energy against its polarisation, in stress-free cells, against alloy films' coercive fields: 4.0 times as large on 9 values (mark 50%). This missed our marks. In clamped AlScN it's 6 times. Films switch by nuclei and moving walls. That slope's relative changes, against those of coercive fields: the changes are 39% off; 12 of 14 go the right way. This met our marks."], "members": [{"member": "n = 0 (Ga48N48)", "r²SCAN+rVV10": 141.5, "r²SCAN": 133.8, "PBEsol": 132.8, "LDA": 142.3, "HSE06": 131.4}, {"member": "n = 4 (Ga40Zn4Ti4N48)", "r²SCAN+rVV10": 116.3, "r²SCAN": 109.3, "PBEsol": 108.4, "LDA": 116.3, "HSE06": 106.1}, {"member": "n = 8 (Ga32Zn8Ti8N48)", "r²SCAN+rVV10": 108.8, "r²SCAN": 102.1, "PBEsol": 101.1, "LDA": 108.4, "HSE06": 98.4}], "agreement": {"margin": 2.0, "all methods": {"on_each_member's_sign": {"agree": 3, "disagree": 0}, "on_each_pair's_order": {"agree": 3, "disagree": 0}}, "r²SCAN against r²SCAN+rVV10": {"on_each_member's_sign": {"agree": 3, "disagree": 0}, "on_each_pair's_order": {"agree": 3, "disagree": 0}, "mean_difference": -7.13, "mean_absolute_difference_as_percent_of_the_mean_size": 5.8, "mean_absolute_difference_in_changes_between_members_as_percent_of_their_mean_size": 3.1}, "PBEsol against r²SCAN+rVV10": {"on_each_member's_sign": {"agree": 3, "disagree": 0}, "on_each_pair's_order": {"agree": 3, "disagree": 0}, "mean_difference": -8.1, "mean_absolute_difference_as_percent_of_the_mean_size": 6.6, "mean_absolute_difference_in_changes_between_members_as_percent_of_their_mean_size": 3.1}, "LDA against r²SCAN+rVV10": {"on_each_member's_sign": {"agree": 3, "disagree": 0}, "on_each_pair's_order": {"agree": 3, "disagree": 0}, "mean_difference": 0.133, "mean_absolute_difference_as_percent_of_the_mean_size": 0.3, "mean_absolute_difference_in_changes_between_members_as_percent_of_their_mean_size": 3.7}, "HSE06 against r²SCAN+rVV10": {"on_each_member's_sign": {"agree": 3, "disagree": 0}, "on_each_pair's_order": {"agree": 3, "disagree": 0}, "mean_difference": -10.2, "mean_absolute_difference_as_percent_of_the_mean_size": 8.4, "mean_absolute_difference_in_changes_between_members_as_percent_of_their_mean_size": 0.9}}}, {"quantity": "the polarisation that reverses by the layered hexagonal structure, in μC/cm²", "methods_and_checks": ["DFT, from structures that the learned potential PET-MAD proposed. Each semilocal functional has its own relaxations, and any other method is a single point on those of r²SCAN+rVV10. A film is a bulk cell, strained from its own composition's stress-free wurtzite phase. The nearest checks against measurements follow, for r²SCAN+rVV10. The polarisation, against the remanent one of AlScN, AlBN, AlYN, AlGdN, GaScN and ZnMgO films: 7% off on 15 values (mark 10%); the changes are 37% off; 6 of 6 go the right way. This met our marks."], "members": [{"member": "n = 0 (Ga48N48)", "r²SCAN+rVV10": 142.6, "r²SCAN": 142.0, "PBEsol": 141.9, "LDA": 145.2}, {"member": "n = 4 (Ga40Zn4Ti4N48)", "r²SCAN+rVV10": 140.4, "r²SCAN": 139.6, "PBEsol": 140.1, "LDA": 143.2}, {"member": "n = 8 (Ga32Zn8Ti8N48)", "r²SCAN+rVV10": 138.7, "r²SCAN": 137.8, "PBEsol": 138.6, "LDA": 141.6}], "agreement": {"margin": 0.3, "all methods": {"on_each_member's_sign": {"agree": 3, "disagree": 0}, "on_each_pair's_order": {"agree": 3, "disagree": 0}}, "r²SCAN against r²SCAN+rVV10": {"on_each_member's_sign": {"agree": 3, "disagree": 0}, "on_each_pair's_order": {"agree": 3, "disagree": 0}, "mean_difference": -0.767, "mean_absolute_difference_as_percent_of_the_mean_size": 0.5, "mean_absolute_difference_in_changes_between_members_as_percent_of_their_mean_size": 7.7}, "PBEsol against r²SCAN+rVV10": {"on_each_member's_sign": {"agree": 3, "disagree": 0}, "on_each_pair's_order": {"agree": 3, "disagree": 0}, "mean_difference": -0.367, "mean_absolute_difference_as_percent_of_the_mean_size": 0.3, "mean_absolute_difference_in_changes_between_members_as_percent_of_their_mean_size": 15.4}, "LDA against r²SCAN+rVV10": {"on_each_member's_sign": {"agree": 3, "disagree": 0}, "on_each_pair's_order": {"agree": 3, "disagree": 0}, "mean_difference": 2.77, "mean_absolute_difference_as_percent_of_the_mean_size": 2.0, "mean_absolute_difference_in_changes_between_members_as_percent_of_their_mean_size": 7.7}}}]}